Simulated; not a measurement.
{"formula": "ThSe2", "space_group": "Pnma", "property": "dielectric response", "method": {"name": "r²SCAN perturbation theory for the field, and r²SCAN+rVV10 finite displacements for the vibrations, at 0 K", "program": "dft", "known_error": "In our tests against measurements, in r²SCAN, electronic permittivities of main-group and closed-shell compounds were typically 4% too high (65 crystals), and static ones from 20 to 40 were 16% off (20, mostly measured at room temperature)."}, "notes": ["In our tests on crystals that have gaps under 1.5 eV and no Pb or Bi, the electronic permittivity was up to 40% off.", "The indices and the reflectance, at normal incidence, hold well below the gap and above the vibrations, and the polarisability is by Clausius and Mossotti's relation. A single permittivity is a mean over directions, and the single index and the reflectance follow from the mean electronic permittivity. The principal indices are listed lowest first, and the birefringence is their spread.", "Tensors have x along a and y in the plane of a and b, and a Born tensor is that of the atom at its site's listed position, with a row for each direction of the field. An element's sites are numbered in the structure's order.", "The listed frequencies are harmonic, at Γ and transverse, with each degenerate set given once. Stability away from Γ wasn't calculated.", "The values leave out spin–orbit coupling.", "The remaining notes are on the crystal's structure and ground state.", "With spin–orbit coupling a gap in r²SCAN+rVV10 is usually too narrow, so it needn't be nearer the real one than the gap without."], "caution": "Some of these results are doubtful; see the notes after them.", "values": {"static_permittivity": 26.6, "electronic_permittivity": 9.88, "ionic_permittivity": 16.8, "refractive_index": 3.14, "principal_refractive_indices": [3.134, 3.139, 3.157], "birefringence": 0.023, "reflectance_below_the_gap": 0.268, "electronic_polarisability_Å3_per_formula_unit": 13.6, "static_permittivity_tensor": [[27.9, 0, 0], [0, 28.4, 0], [0, 0, 23.6]], "electronic_permittivity_tensor": [[9.82, 0, 0], [0, 9.97, 0], [0, 0, 9.85]], "born_charges_e": [{"site": "Th", "mean": 5.71, "tensor": [[5.53, 0, -0.14], [0, 5.82, 0], [-0.4, 0, 5.79]]}, {"site": "Se1", "mean": -2.96, "tensor": [[-3.07, 0, 0.17], [0, -3.31, 0], [0.28, 0, -2.49]]}, {"site": "Se2", "mean": -2.76, "tensor": [[-2.46, 0, -0.24], [0, -2.51, 0], [-0.29, 0, -3.3]]}], "infrared_active_frequencies_cm-1": [62, 77, 105, 120, 129, 135, 141, 161, 162, 177, 195, 204], "permittivity_that_each_adds": [1.23, 3.29, 5.48, 1.48, 0.89, 1.57, 1.03, 0.22, 0.67, 0.05, 0.79, 0.05], "other_optical_frequencies_cm-1": [41, 56, 57, 59, 81, 100, 108, 117, 119, 127, 127, 129, 130, 152, 154, 166, 177, 180, 181, 191, 202], "highest_polar_longitudinal_frequency_cm-1": 231}, "structure": {"cell": {"a": 7.599, "b": 4.428, "c": 9.077}, "sites": [["Th", "4c", 0.2518, 0.25, 0.1213], ["Se", "4c", 0.0289, 0.25, 0.8357], ["Se", "4c", 0.1405, 0.25, 0.4298]], "relaxed_in": "r²SCAN+rVV10", "starting_structure": "a measured one from the Crystallography Open Database"}, "ground_state": {"method": "r²SCAN+rVV10", "program": "dft", "energy_above_hull_meV_per_atom": 0, "magnetic_order": "none"}, "notes_on_the_results": {"notes": ["The least direct gap is only 0.92 eV in r²SCAN+rVV10, whose gaps are usually too narrow, so the electronic permittivity and the figures that grow with it may be too large. In our tests r²SCAN's ε∞ was 7% above measurement in GaAs, but 29% in Cu₂O, whose band edge has d states.", "Of the 16.8 that the ions add to the mean permittivity, 5.48 comes from the vibration at 105 cm⁻¹ (kinetic energy 72% Se and 28% Th), 3.29 from that at 77 cm⁻¹ (53% Se and 47% Th) and 1.57 from that at 135 cm⁻¹ (55% Th and 45% Se). The lowest vibration that adds 0.1 or more is at 62 cm⁻¹ (55% Th and 45% Se), and adds 1.23. The polar vibrations' mean frequency, weighted by what each adds and taken over inverse squares, is 99 cm⁻¹.", "The lowest optical vibration's kinetic energy is 75% Th and 25% Se, and the highest one's 95% Se.", "The structure's symmetry forbids piezoelectricity.", "The remaining notes are on the crystal's structure and ground state.", "At its size, the gap in r²SCAN+rVV10 is typically 20 to 40% too narrow, by our tests, and can be under half the real one."]}, "run_times": {"this_property": ["r²SCAN+rVV10 finite-difference Γ-point phonons with their ground state (12 atoms, 72 k-points): 73 s on 16 vCPUs (AMD EPYC).", "r²SCAN DFPT permittivity and Born charges with their ground state (12 atoms, 72 k-points, further k-points of its own for the field's response): 5.6 min on 4 vCPUs (Intel Xeon 6975P-C).", "Together these used 42 vCPU-minutes."]}}